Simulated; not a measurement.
{"formula": "CaGa2Al2", "space_group": "I4/mmm", "property": "optical response and colour of a metal", "method": {"name": "r²SCAN", "program": "dft", "known_error": "In our tests on 21 metals, its reflectance near 633 nm missed the measured one by 4 percentage points in the median, but by 19 to 28 in copper, TiN and AuAl₂, and in an earlier test by 38 in VN."}, "notes": ["The spectrum is that of independent particles, without local fields or spin–orbit coupling. The free electrons' damping isn't calculated, but taken as 0.1 eV. The transitions between bands are smeared by 0.1 eV, and their lifetimes, which would smooth peaks and dips, are left out.", "A reflectance is a flat surface's at normal incidence, and the colour is that of its mirror reflection in daylight. They and ε are means over polarisations. The film is free-standing and has that mean ε, and the sunlight is AM1.5G. The sphere is far smaller than the wavelength, and a value for a range is a mean over photon energy. The dip is the lowest clear local minimum from 390 to 750 nm, and its place is only rough.", "The lowest plasmon is taken as the first energy at which ε₁ rises through zero with an ε₂ under 2, or under 5 if that zero is sharp. The strongest peak of energy loss can lie far higher. Over 8 eV ε₁ often grazes zero, so the plasmon can be many eV wide, and another zero could have counted. Its energy hasn't been tested against measurement."], "structure": {"cell": {"a": 4.234, "c": 10.99}, "sites": [["Ca", "2a", 0, 0, 0], ["Ga", "4e", 0, 0, 0.3876], ["Al", "4d", 0, 0.5, 0.25]], "relaxed_in": "r²SCAN", "starting_structure": "a measured one from the Crystallography Open Database"}, "values": {"unscreened_plasma_energy_of_free_electrons_eV": 4.66, "least_unscreened_plasma_energy_over_polarisations_eV": 3.2, "polarisation_of_plasmon_and_onset": "across c", "lowest_plasmon_eV": 13.94, "interband_onset_eV": null, "reflectance_percent": {"450 nm": 57, "550 nm": 61, "633 nm": 53, "650 nm": 51}, "permittivity_at_633_nm": {"ε1": 17, "ε2": 26}, "dip_in_reflectance": {"wavelength_nm": 750, "reflectance_percent": 48}, "interband_ε2": {"0.5 eV": 29, "0.75 eV": 22, "1 eV": 14, "1.25 eV": 14, "1.5 eV": 19, "2 eV": 28, "3 eV": 24, "5 eV": 5.6}, "colour_CIELAB": {"L*": 82, "a*": -6, "b*": 1, "C*": 6}, "sunlight_absorbed_by_an_opaque_piece_percent": 42, "daylight_through_a_10_nm_film_percent": 12, "width_of_hyperbolic_range_eV": 0.36, "absorption_of_a_small_sphere_in_water_um2_per_um3": {"400 to 700 nm": 9.2, "700 to 1350 nm": 5.9}, "mean_interband_ε2_from_800_to_2500_nm": 19}, "ground_state": {"method": "r²SCAN", "program": "dft", "energy_above_hull_meV_per_atom": 0, "magnetic_order": "none"}, "notes_on_the_results": {"notes": ["The free electrons' plasma energy is 4.66 eV (5.2 across c and 3.2 along c). The plasmon is given for light polarised across c, where the crystal conducts best. That polarisation's ε₁ first rises through zero at 1.39 eV, but with an ε₂ of 13 that is too damped to count as a plasmon. The lowest zero that is sharp, or has little loss, is the plasmon at 13.94 eV.", "Up to 8 eV, the mean ε₂ of the transitions between bands has a local peak of 37 at 2.2 eV. For light polarised across c, the ε₂ of the transitions between bands is already over 1 at 0.3 eV, the lowest energy that is looked at, so no onset is given. A clear window, in which it stays under 1 just above the plasmon, is looked for only where the plasmon lies under 5 eV.", "At 633 nm, depending on the polarisation, it reflects 49% across c and 59% along c, a contrast of 10 points.", "Between 0.5 and 5 eV, a small sphere of it in water absorbs with its most prominent peak at 1.32 eV, where its cross-section for each volume is 7.9 μm² per μm³ and ε is −2.6 + 13i for the polarisation that absorbs most. By 5 eV that cross-section has risen further, to 62. The sphere's plasmon needs ε₁ near −3.5 and a small ε₂.", "From 0.74 eV to 1.10 eV the crystal is hyperbolic: ε₁ is negative for one polarisation and positive for another, and in both larger in size than ε₂. The loss matters least at 0.92 eV, where ε is −30 + 23i across c and 21 + 12i along c. Its lower end is set by the positive ε₁, where ε is 9.8 + 10i along c. Its upper end is set by the negative ε₁, where ε is −14 + 15i across c."]}, "run_times": {"this_property": ["r²SCAN single point with independent-particle optics (5 atoms, 576 k-points, 34 empty bands): 1.7 min on 4 vCPUs (Intel Xeon)."]}}